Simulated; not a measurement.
{"formula": "LaSi", "space_group": "Pnma", "property": "relaxed structure and ground state", "method": {"name": "r²SCAN", "program": "VASP 6.6.1", "in_general": "The crystal is relaxed with density functional theory in VASP, a plane-wave PAW code, using r²SCAN, a meta-GGA functional, with spin. DFT starts from a learned potential's guess (PET-MAD or PET-OMat) where that lies near the starting structure, and from the starting structure too where the guess goes far. A few collinear magnetic orders are tried wherever a moment survives, and the relaxation keeps the starting symmetry unless such an order lowers it. All this is at 0 K, for perfectly ordered crystals, without zero-point energy, spin–orbit coupling, a Hubbard U or long-range dispersion forces. VASP gives the energies, forces and stresses, and our own optimiser moves the atoms and the cell, with the stress corrected for the finite cutoff."}, "values": {"volume_Å3_per_atom": 25.87, "density_g_per_cm3": 5.36, "formation_energy_eV_per_atom": -0.8, "cohesive_energy_eV_per_atom": 5.1, "band_gap_eV": 0.0, "magnetic_order": "ferromagnetic", "net_spin_moment_μB_per_formula_unit": 0.44, "largest_atomic_spin_moment_μB": 0.15}, "structure": {"cell": {"a": 8.463, "b": 4.025, "c": 6.078}, "sites": [["La", "4c", 0.1801, 0.25, 0.1141], ["Si", "4c", 0.0314, 0.25, 0.6137]], "relaxed_in": "r²SCAN", "starting_structure": "a measured one from the Crystallography Open Database", "before_relaxation": {"space_group": "Pnma", "cell": {"a": 8.38, "b": 3.99, "c": 6.02}, "sites": [["La", "4c", 0.1801, 0.25, 0.1136], ["Si", "4c", 0.0303, 0.25, 0.6087]]}}, "measured": ["Measured at an unlisted temperature: a = 8.380 Å, b = 3.990 Å and c = 6.020 Å (Raman and Steinfink, Acta Crystallographica 22, 688, 1967; COD 2310388). The relaxed volume is 2.9% larger. In the measured cell, the relaxed fractional coordinates put every atom within 0.04 Å of its measured place."], "notes_on_the_results": {"notes": ["Relaxed LaSi: space group Pnma, 8 atoms in the primitive cell, 25.87 Å³ per atom, 5.36 g/cm³", "Neighbours: La has 7 Si (4 at 3.16, 1 at 3.28 and 2 at 3.29 Å) and 8 La (4 at 3.83, 2 at 3.91 and 2 at 4.02 Å). Si has 2 Si at 2.50 Å (107° apart) and 7 La (4 at 3.16, 1 at 3.28 and 2 at 3.29 Å).", "Formation energy: −0.800 eV per atom, from double hcp La (space group P6_3/mmc) and Si (space group Fd-3m).", "Cohesive energy: 5.10 eV per atom, from free atoms. The elements' own are La 3.93, Si 4.67. These all leave out spin–orbit coupling, which usually lowers a free atom's energy more than a bound one's, and so would probably lower the crystal's cohesive energy by up to about 0.05 eV per atom.", "Magnetism: undecided, since a rougher run with opposed spins, which are slight within the atomic spheres, ended near or below parallel spins and wasn't followed up. The results here are for the lowest of the other states, which is ferromagnetic, with a net moment of 0.44 μB per formula unit (μ₀M = 0.099 T). The moments within atomic spheres, whose radii are about 0.4 of each atom's shortest bond and so grow with it, are La 0.15 μB. DFT often gives a metal weak moments that the real one lacks, so these may not be real.", "This is the lowest state, but for one that is told of below, found from 14 collinear starts. On the structure relaxed from parallel spins, rougher runs with fewer k-points give the states these energies in meV per La: parallel, 0; no moments, +10.4. With each relaxed and with the full k-points, the best other state lies 10.1 meV per La higher. One rougher run, whose opposed spins are slight within the atomic spheres, ended 7.1 meV per La below parallel spins, and isn't counted among the other states. So their lead may be smaller, and none is counted.", "Band gap (r²SCAN): none, so it is a metal. The density of states at the Fermi level, averaged over about 0.1 eV, is 0.74 per eV per atom. Its spin polarisation is 31%, in favour of the minority spin."]}, "run_times": {"this_calculation": ["VASP, r²SCAN single point, 12 runs (8 atoms): from 99 s (120 k-points, light settings) to 32 min (120 k-points, spin-polarised, light settings) on 4 vCPUs (AMD EPYC), summing to 77 min.", "VASP, r²SCAN single point, 9 runs (spin-polarised): from 2.5 min (8 atoms, 240 k-points) to 11 min (16 atoms, 63 k-points, light settings) on 16 vCPUs (AMD EPYC), summing to 57 min.", "The learned potential PET-OMat, finite-difference Hessian to precondition DFT's relaxation, 3 runs (8 atoms): 9 to 12 s each on 4 vCPUs (AMD EPYC), summing to 33 s.", "VASP, r²SCAN relaxation, 3 runs (8 atoms, 4 steps): from 3.2 min (96 k-points) to 7.0 min (96 k-points, spin-polarised) on 16 vCPUs, summing to 16 min.", "VASP, r²SCAN single point with band energies (8 atoms, 240 k-points, bands at 135 k-points, spin-polarised): 6.4 min on 16 vCPUs (AMD EPYC).", "Together these used 26 vCPU-hours."]}}